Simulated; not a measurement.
{"property": "core-level binding energies and their shifts (XPS)", "surface": "β-Si₃N₄(0001) with 6.0 NH₂ and 6.0 NH per nm²", "species": "What this step leaves on the surface.", "step": "Later ligand exchange, on β-Si₃N₄(0001) with 6.0 NH₂ and 6.0 NH per nm²: first SiCl₄ binds at N–H and loses Cl as HCl; and in this step the grafted group loses Cl as HCl to another N–H", "equation": "N–H* + N–SiCl₃* → (N)₂SiCl₂* + HCl", "notation": "A star marks what is bound to the surface. The atoms before a grafted atom count the surface's hydrogens that its ligands have taken, and it may be bonded to more.", "molecules": ["SiCl₄, silicon tetrachloride", "HCl, hydrogen chloride"], "structure_from": "r²SCAN+rVV10 in our DFT code relaxed it, after a search with a learned potential. In that functional the step's energy is +1.23 eV, where a negative one is downhill. That doesn't show that the step occurs, and the product may have lower forms.", "series": ["Core levels after a step on several surfaces: first SiCl₄ binds at X–H and loses Cl as HCl; and in this step the grafted group loses Cl as HCl to another X–H, changing the surface", "Core levels after a step on β-Si₃N₄(0001) with 6.0 NH₂ and 6.0 NH per nm²: first MCl₄ binds at N–H and loses Cl as HCl; and in this step the grafted group loses Cl as HCl to another N–H, changing the central atom M", "Core levels after a step on β-Si₃N₄(0001) with 6.0 NH₂ and 6.0 NH per nm²: first a precursor of Si binds at N–H and loses Cl as HCl; and in this step the grafted group loses Cl as HCl to another N–H, changing the rest of the precursor", "Core levels after a step on β-Si₃N₄(0001) with 6.0 NH₂ and 6.0 NH per nm²: SiCl₄ loses one Cl after another, the first as it arrives from the gas, changing the number of ligands already lost"], "slab": "The slab was cut from the bulk crystal, with five atomic planes. Its lowest layers are held at the bulk's places, and their cut bonds are capped with H. Its top was annealed with the learned potential PET-MAD-S 1.6, and r²SCAN+rVV10 then chose among several forms. Here its cell has 46 Si, 69 N, 43 H and 2 Cl in all, on 1.50 nm², which makes 0.67 of the added species per nm². The crystal's own narrow channels run straight through the slab, to its held back.", "definition": "A binding energy is the energy that takes one electron out of that atom's core shell, with the other electrons relaxed and the nuclei held, as in the main line of an X-ray photoelectron spectrum (XPS). It counts from the clean face's vacuum level, with the substrate's own lines held where they are on the clean face, as spectra are aligned in practice. A measured spectrum counts from the sample's Fermi level, and so lies several eV lower, so it's the distances between the lines here, the substrate's included, that compare with one. A shift is this line less the other, so that a positive one is a higher binding energy. Its initial-state part is the change in the depth of the shell's Kohn–Sham level without a hole, and its final-state part is the rest, which is negative where the hole is better screened. Satellites, multiplets and vibrations are left out.", "method": "Plane-wave PAW DFT in VASP 6.6.1, in r²SCAN, HSE06 and PBEsol, all on that one structure, with a cutoff of 450 eV, real-space projectors, Gaussian smearing of 0.05 eV, the Γ point, and the Coulomb kernel cut off across the vacuum. The PAW files are Si_GW, N_GW, H and Cl_GW. Each energy is the difference of two self-consistent total energies, with and without the hole (ΔSCF). The hole is spherical and has no spin, and the rest of the core is frozen. The runs have no spin. The electron leaves the slab. Our own classical correction turns the thin slab, with a hole in every cell, into a thick solid with one hole. It treats the hole as a charge in a layered dielectric (after Komsa and Pasquarello, Phys. Rev. Lett. 110, 095505, 2013), whose permittivity is the slab's own answer to a field in r²SCAN. With a hole the bands' fillings are held, with few or no empty bands, so VASP's warnings of too few bands and of their order are expected. The energy is minimised until a step gains under 3 meV, or for at most 16 steps (twice, if those still gain over 30), in PBEsol from the ground state's orbitals, and then in each other functional from the last one's. That aims at the state which grows out of the ground state, though where the hole pulls an empty level down, electrons can drift into it. Charges are Bader's, from critic2, and count the hole's own. They're only a rough guide to a shift, since a hole makes its atom's basin swell, and the border between two atoms of one element moves easily. So a species' gain of Bader electrons overstates what the hole draws from the slab, most of all where its atom is bonded to the surface. A bond here is a distance within about 0.4 Å of the sum of two covalent radii. For H that is 0.3 Å, so a line's fragment may be named without an H that bridges to the surface.", "scale": "The calculation gives only differences, so each functional is made to match one measured line of each element, which no shift depends on: Si 2p3/2 at 107.1 eV in SiH4 gas (our estimate from the 107.3 eV that Ozaki et al., 2016 give for Si 2p, which we take for the doublet's centre); Cl 2p3/2 at 207.39 eV in HCl gas (as given by Beach, 1985); N 1s at 405.52 eV in NH3 gas (as given by Jana and Herbert, 2023).", "known_errors": "Our lab check was on OH, water and small molecules on oxides, half of them on TiO₂. r²SCAN missed 14 measured shifts between two lines of one element in one sample by 0.30 eV on average, or 11% of their mean size (HSE06 by 0.31 eV and PBEsol by 0.29 eV), and by 1.1 at most, and had the right sign in 14 of the 14 of 0.2 eV or more. It missed 4 distances between lines of unlike elements by 0.34 eV on average, or 0.16% (HSE06 by 0.26 eV and PBEsol by 0.53 eV), and by 0.5 at most. That met our own marks. It had no case like this one, with such a species on this sort of substrate, so these values' errors may be larger. On the molecules by which we chose the PAW files, r²SCAN's shifts differed on average from those of all-electron PySCF, whose whole core relaxes, by 0.18 eV for Si (7%; 6 molecules; 0.11 eV in the final-state part alone), 0.09 eV for Cl (3%; 7 molecules; 0.03 eV in the final-state part alone) and 0.04 eV for N (1%; 8 molecules; 0.02 eV in the final-state part alone). In tests on a few insulators and semiconductors, a line moved by 0.03 eV on average and 0.16 at most with the holes twice as far apart, at the same coverage (21 holes, in PBEsol); by 0.03 eV on average and 0.10 at most with a thicker slab (9 holes, in PBEsol); by 0.01 eV on average and 0.08 at most with a finer k-mesh (15 holes, in PBEsol); by 0.03 eV on average and 0.13 at most with a cutoff of 600 eV and exact projectors (9 holes, in r²SCAN). Between our thin slabs of one compound, the distance of the substrate's own lines from each other varies by up to about 0.4 eV (0.7 in SrTiO₃). No shift of a surface species from a free molecule was checked against measurements, and such a one also has the error of the face's vacuum level. The lines are for this coverage, and include the field of the species in the other cells. In three PBEsol tests outside metals, a quarter of the coverage moved a line by 0.14 to 0.37 eV, or 14 to 27% of the species' change to the vacuum level. A line also depends on its structure: bonds 0.02 Å shorter moved one molecule's Hf 4f by 0.22 eV.", "substrate": {"about": "Its own lines are of a hole on one atom near the clean slab's middle, which is only 4 Å under its outermost atoms, moved by their initial-state shifts to the mean of that element's atoms there.", "binding_energy_eV": {"Si 2p3/2": {"r²SCAN": 104.67, "HSE06": 104.68, "PBEsol": 104.55}, "N 1s": {"r²SCAN": 400.42, "HSE06": 400.44, "PBEsol": 400.55}}, "standard_deviation_of_those_atoms'_levels_in_r²SCAN_eV": {"Si": 0.05, "N": 0.1}, "electronic_permittivity_in_the_slab's_middle_in_r²SCAN": 4.1, "change_of_the_vacuum_level_from_the_clean_face's_in_r²SCAN_eV": 0.51}, "lines": [{"line": "Si 2p3/2", "atom": "Si1", "which_is": "Si in Cl2Si, bonded to 2 Cl, and to 2 N of the surface", "atoms_like_it_with_itself": 1, "bond_lengths_ang": {"Cl": [2.08, 2.08], "surface N": [1.67, 1.71]}, "height_over_the_clean_face's_outermost_heavy_atom_ang": 0.2, "binding_energy_eV": {"r²SCAN": 106.41, "HSE06": 106.48, "PBEsol": 106.22}, "shifts": [{"from": "the substrate's own line", "eV": {"r²SCAN": 1.74, "HSE06": 1.8, "PBEsol": 1.67}, "initial-state_part_in_r²SCAN_eV": 1.63, "final-state_part_in_r²SCAN_eV": 0.11}, {"from": "free SiCl4's Si bonded to 4 Cl", "eV": {"r²SCAN": -3.79, "HSE06": -3.8, "PBEsol": -3.76}, "initial-state_part_in_r²SCAN_eV": -2.59, "final-state_part_in_r²SCAN_eV": -1.2}], "in_r²SCAN": {"bader_charge_without_and_with_the_hole_e": [2.98, 2.68], "species'_gain_of_bader_electrons_with_the_hole": 0.66, "correction_for_the_hole's_images_already_included_eV": 2.11}}, {"line": "Cl 2p3/2", "atom": "Cl2", "which_is": "Cl in Cl2Si, bonded to Si", "atoms_like_it_with_itself": 2, "bond_lengths_ang": {"Si": [2.08]}, "hydrogen_bonds": ["accepted from N, 2.48 Å from the H", "accepted from N, 2.51 Å from the H"], "height_over_the_clean_face's_outermost_heavy_atom_ang": 0.9, "binding_energy_eV": {"r²SCAN": 203.57, "HSE06": 203.55, "PBEsol": 203.56}, "shifts": [{"from": "free SiCl4's Cl bonded to Si", "eV": {"r²SCAN": -3.14, "HSE06": -3.17, "PBEsol": -3.14}, "initial-state_part_in_r²SCAN_eV": -1.79, "final-state_part_in_r²SCAN_eV": -1.35}], "in_r²SCAN": {"bader_charge_without_and_with_the_hole_e": [-0.77, -0.03], "species'_gain_of_bader_electrons_with_the_hole": 0.24, "range_of_the_like_atoms'_initial-state_shifts_from_this_one_eV": [0.0, 0.21], "correction_for_the_hole's_images_already_included_eV": 2.16}}, {"line": "N 1s", "atom": "N3", "which_is": "surface N bonded to H and Si, and to Si of the species", "atoms_like_it_with_itself": 1, "bond_lengths_ang": {"H": [1.01], "Si": [1.72], "species Si": [1.67]}, "height_over_the_clean_face's_outermost_heavy_atom_ang": 0.0, "binding_energy_eV": {"r²SCAN": 401.91, "HSE06": 401.92, "PBEsol": 401.97}, "shifts": [{"from": "the substrate's own line", "eV": {"r²SCAN": 1.49, "HSE06": 1.48, "PBEsol": 1.41}, "initial-state_part_in_r²SCAN_eV": 0.88, "final-state_part_in_r²SCAN_eV": 0.61}], "in_r²SCAN": {"bader_charge_without_and_with_the_hole_e": [-1.97, -1.55], "correction_for_the_hole's_images_already_included_eV": 2.07}}, {"line": "N 1s", "atom": "N4", "which_is": "surface N bonded to 2 Si, and to Si of the species", "atoms_like_it_with_itself": 1, "bond_lengths_ang": {"Si": [1.77, 1.79], "species Si": [1.71]}, "height_over_the_clean_face's_outermost_heavy_atom_ang": -1.3, "binding_energy_eV": {"r²SCAN": 401.44, "HSE06": 401.49, "PBEsol": 401.54}, "shifts": [{"from": "the substrate's own line", "eV": {"r²SCAN": 1.02, "HSE06": 1.05, "PBEsol": 0.99}, "initial-state_part_in_r²SCAN_eV": 1.0, "final-state_part_in_r²SCAN_eV": 0.02}], "in_r²SCAN": {"bader_charge_without_and_with_the_hole_e": [-2.29, -1.72], "correction_for_the_hole's_images_already_included_eV": 1.98}}], "agreement_of_the_functionals": {"shifts_whose_sign_they_agree_on": 5, "shifts_whose_sign_they_disagree_on": 0, "their_mean_span": "0.07 eV, or 3% of the shifts' mean size"}, "clean_face's_top_atoms'_binding_energies_in_r²SCAN_eV": ["N bonded to 2 H and Si, 0.0 Å deep: 402.16", "Si bonded to 4 N, 1.4 Å deep: 104.83", "N bonded to H and 2 Si, 1.5 Å deep: 400.95", "N bonded to 3 Si, 1.2 Å deep: 400.59", "Si bonded to 4 N, 2.9 Å deep: 104.71", "N bonded to 3 Si, 2.9 Å deep: 400.64"], "structure": {"about": "In Å, with z along the outward normal. The atoms with lines are numbered, and the rest of the species and the slab's nearest atoms follow.", "cell_ang": [[13.158, 0.0, 0.0], [-6.579, 11.395, 0.0], [0.0, 0.0, 21.0]], "atoms": ["Si1 0.00 0.00 0.00", "Cl2 1.95 0.13 0.73", "N3 -0.45 1.60 -0.17", "N4 -0.29 -0.81 -1.47", "Cl -0.88 -0.77 1.72", "H -0.19 2.22 0.59", "Si -0.89 2.45 -1.60", "Si -1.28 -2.27 -1.56", "Si 0.26 -0.01 -2.98", "H 3.65 -0.59 -0.93", "H 2.01 2.06 -0.86", "H -1.93 -2.78 0.61", "H 1.41 -2.43 0.62", "N -0.21 4.02 -1.42", "N -0.20 -3.60 -1.43", "N -2.17 -2.18 -3.04", "N -2.58 2.64 -1.67", "N -0.46 1.56 -3.02", "N 1.98 0.19 -2.90", "H 2.97 -2.45 0.04", "N -2.38 -2.49 -0.25", "H -3.03 -1.74 -0.06", "N -0.21 -0.82 -4.46", "H 3.85 2.38 0.10", "N 4.44 1.59 -0.12", "N 2.05 -2.87 -0.02", "H -2.94 3.29 -0.98", "H 4.89 1.21 0.70", "Si 1.51 -3.43 -1.54"]}, "run_times": ["the ground state of a slab in VASP, in PBEsol and then r²SCAN and then HSE06, with its answer to a field (160 atoms): 1,123 s on 16 vCPUs (AMD EPYC).", "a core hole of a slab in VASP, in PBEsol and then r²SCAN and then HSE06, 4 runs (160 atoms): 853 to 1,168 s each on 16 vCPUs (AMD EPYC, Intel Xeon)."]}